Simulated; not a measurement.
{"formula": "InGaSb2", "space_group": "I-42d", "property": "phonon spectrum", "method": {"name": "harmonic phonons by finite displacements in r²SCAN+rVV10", "program": "The DFT code for the forces and phonopy 4.13 for the interpolation, with our own scripts for the force constants and sums", "known_error": "In our tests of r²SCAN on insulators without moments, the highest optical frequency at Γ, without any longitudinal shift, was typically 1.3% from the measured one (91 crystals) and the entropy at 298 K 1.2% (62), with nine in ten within about 6 and 4%, but one soft polar mode was 30% too low."}, "notes": ["The force constants are from frozen waves at 4 distinct wavevectors, on a superlattice that is at least 12 Å across.", "The band gap in r²SCAN+rVV10 is too small for Born charges, so the LO–TO splitting is left out near Γ, and the top of each band of modes may be too low. So may the highest frequency, and any gap between the bands may be too wide or not be real.", "The sums over the modes are given whether or not the crystal survives to each temperature, and leave out anharmonicity and thermal expansion.", "An instability between the calculated wavevectors could be missed, as could a weak one to a uniform strain.", "The Debye temperature is that of a Debye spectrum with the same mean frequency, and can lie far from the usual one, which rests on the sound waves.", "The dispersion's lines are in the reciprocal axes of the conventional cell, and run from Γ up to the wave that doubles the primitive cell. A point with * is interpolated, which is least sure for the lowest branches, and can make a real mode imaginary. Without the LO–TO splitting, its longitudinal modes may be too low at ζ = 0, and any interpolated point is less sure.", "Wavevectors q are in the reciprocal axes of the conventional cell.", "The values leave out spin–orbit coupling.", "The remaining notes are on the crystal's structure and ground state.", "The ground state's two gaps alone don't show whether spin–orbit coupling has inverted the bands.", "With spin–orbit coupling a gap in r²SCAN+rVV10 is usually too narrow, unless the bands are inverted, so it needn't be nearer the real one than the gap without."], "caution": "Some of these results are doubtful; see the notes after them.", "structure": {"cell": {"a": 6.322, "c": 12.56}, "sites": [["In", "4a", 0, 0, 0], ["Ga", "4b", 0, 0, 0.5], ["Sb", "8d", 0.2729, 0.25, 0.125]], "relaxed_in": "r²SCAN+rVV10", "starting_structure": "a calculated one from the Alexandria database"}, "values": {"has_imaginary_modes": false, "highest_frequency_cm-1": 218, "optical_frequencies_at_gamma_cm-1": [45, 45, 63, 64, 72, 72, 137, 137, 153, 154, 154, 171, 177, 177, 180, 199, 199, 208, 211, 211, 217], "frequencies_at_zone_boundary_cm-1": {"q = (1/2, 1/2, 0)": [37, 37, 38, 38, 47, 47, 68, 68, 114, 114, 144, 144, 168, 168, 170, 170, 179, 179, 203, 203, 205, 205, 216, 216], "q = (0, 0, 1)": [40, 40, 45, 45, 46, 46, 52, 52, 94, 94, 153, 153, 169, 169, 176, 176, 178, 178, 204, 204, 206, 206, 217, 217], "q = (1/2, 0, 1/2)": [45, 47, 53, 55, 56, 60, 71, 72, 95, 100, 126, 132, 157, 162, 172, 177, 180, 181, 202, 204, 205, 208, 211, 214]}, "dispersion_cm-1": {"(ζ, 0, 0)": {"ζ = 0": [0, 0, 0, 45, 45, 63, 64, 72, 72, 137, 137, 153, 154, 154, 171, 177, 177, 180, 199, 199, 208, 211, 211, 217], "ζ = 1/4*": [26, 32, 46, 49, 53, 58, 60, 73, 73, 128, 129, 145, 158, 160, 166, 177, 178, 181, 201, 201, 205, 210, 212, 215], "ζ = 1/2*": [42, 49, 51, 51, 59, 66, 69, 70, 91, 112, 115, 136, 153, 167, 171, 178, 179, 181, 202, 203, 205, 210, 212, 213], "ζ = 3/4*": [45, 48, 49, 50, 54, 56, 56, 59, 97, 98, 130, 144, 162, 173, 177, 177, 178, 179, 203, 205, 206, 208, 213, 213], "ζ = 1": [40, 40, 45, 45, 46, 46, 52, 52, 94, 94, 153, 153, 169, 169, 176, 176, 178, 178, 204, 204, 206, 206, 217, 217]}, "(ζ, ζ, 0)": {"ζ = 0": [0, 0, 0, 45, 45, 63, 64, 72, 72, 137, 137, 153, 154, 154, 171, 177, 177, 180, 199, 199, 208, 211, 211, 217], "ζ = 1/8*": [18, 20, 35, 45, 52, 60, 60, 72, 72, 133, 133, 148, 157, 157, 168, 176, 178, 181, 199, 201, 206, 211, 211, 216], "ζ = 1/4*": [32, 41, 44, 49, 53, 62, 64, 69, 71, 131, 133, 139, 160, 163, 165, 176, 179, 180, 199, 204, 205, 210, 212, 215], "ζ = 3/8*": [39, 40, 42, 47, 49, 50, 59, 71, 93, 129, 138, 140, 162, 168, 169, 176, 177, 180, 201, 203, 206, 208, 214, 215], "ζ = 1/2": [37, 37, 38, 38, 47, 47, 68, 68, 114, 114, 144, 144, 168, 168, 170, 170, 179, 179, 203, 203, 205, 205, 216, 216]}, "(0, 0, ζ)": {"ζ = 0": [0, 0, 0, 45, 45, 63, 64, 72, 72, 137, 137, 153, 154, 154, 171, 177, 177, 180, 199, 199, 208, 211, 211, 217], "ζ = 1/4*": [12, 12, 24, 46, 46, 60, 62, 68, 68, 139, 139, 146, 156, 156, 175, 177, 177, 180, 199, 199, 208, 211, 211, 217], "ζ = 1/2*": [24, 24, 47, 48, 48, 53, 59, 61, 61, 131, 144, 145, 162, 162, 177, 177, 178, 180, 200, 200, 209, 209, 211, 218], "ζ = 3/4*": [35, 35, 46, 46, 47, 50, 55, 55, 73, 114, 150, 151, 167, 167, 176, 176, 178, 179, 202, 202, 207, 207, 214, 218], "ζ = 1": [40, 40, 45, 45, 46, 46, 52, 52, 94, 94, 153, 153, 169, 169, 176, 176, 178, 178, 204, 204, 206, 206, 217, 217]}}, "density_of_states": {"bin_width_cm-1": 20, "percent_of_modes": [0, 4, 21, 9, 2, 3, 9, 3, 20, 4, 24]}, "mean_frequency_cm-1": 132, "mean_frequency_by_element_cm-1": {"In": 116, "Ga": 160, "Sb": 126}, "debye_temperature_of_the_mean_frequency_K": 253, "widest_gap_cm-1": 18, "branch_groups": [{"branches": 18, "range_cm-1": [0, 181], "kinetic_energy_percent": {"Sb": 54, "In": 33, "Ga": 13}}, {"branches": 6, "range_cm-1": [199, 218], "kinetic_energy_percent": {"Ga": 61, "Sb": 37}}], "zero_point_energy_meV_per_atom": 24.6, "vibrational_free_energy_meV_per_atom": {"50 K": 23, "100 K": 17, "200 K": -9, "298 K": -46, "600 K": -203, "1000 K": -471}, "vibrational_entropy_J_per_K_mol_atoms": {"50 K": 7.1, "100 K": 17.0, "200 K": 31.4, "298 K": 40.8, "600 K": 57.8, "1000 K": 70.5}, "isochoric_heat_capacity_J_per_K_mol_atoms": {"50 K": 10.3, "100 K": 18.1, "200 K": 22.8, "298 K": 23.9, "600 K": 24.7, "1000 K": 24.9}, "isochoric_specific_heat_at_298_K_J_per_g_K": 0.224, "mean_on_site_force_constant_N_per_m": {"In": 115, "Ga": 123, "Sb": 142}, "rms_displacement_along_one_axis_at_298_K_Å": {"In": 0.119, "Ga": 0.113, "Sb": 0.107}, "rms_displacement_along_one_axis_at_0_K_Å": {"In": 0.043, "Ga": 0.046, "Sb": 0.04}, "rms_displacement_by_axis_at_298_K_Å": {"In": {"c": 0.122, "perpendicular to c": 0.118}, "Ga": {"c": 0.111, "perpendicular to c": 0.114}, "Sb": {"c": 0.107, "perpendicular to c": 0.107}}}, "ground_state": {"method": "r²SCAN+rVV10", "program": "dft", "energy_above_hull_meV_per_atom": 5, "magnetic_order": "none"}, "notes_on_the_results": {"notes": ["With so small a gap the electrons are smeared by 0.15 eV, as a metal's are, which can put some of them across it.", "The zone's boundary is listed only where a wave doubles the cell. The softest mode there has 52% of its kinetic energy on Sb, 38% on In and 11% on Ga. In moves furthest.", "The remaining notes are on the crystal's structure and ground state.", "In r²SCAN+rVV10, a gap as narrow as this crystal's is often half the real one, or less."]}, "run_times": {"this_property": ["r²SCAN+rVV10 single point (8 atoms, 8×8×8 k-mesh): 34 s on 4 vCPUs (AMD EPYC).", "r²SCAN+rVV10 single point, 31 runs: from 20 s (8 atoms, 8×8×8 k-mesh) to 84 s (16 atoms, 256 k-points) on 16 vCPUs (AMD EPYC), summing to 29 min.", "phonopy, phonon spectrum and thermal properties from given force constants (8 atoms): 2 s on 4 vCPUs (Intel Xeon).", "phonopy, phonon density of states from given force constants (8 atoms): 2 s on 4 vCPUs (AMD EPYC).", "phonopy, phonon dispersion from given force constants (8 atoms): 1 s on 4 vCPUs (AMD EPYC).", "Together these used 7.7 vCPU-hours."]}}